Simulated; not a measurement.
{"formula": "CaSb2O6", "space_group": "P-31m", "property": "point defect", "of": {"defect": "Tm on Ca's site"}, "method": {"name": "r²SCAN supercell at one k-point, searched from several starting structures in PBEsol, corrected for its size, and set against HSE06's band edges, with the 4f electrons of Tm held in the core, as many as Tm³⁺ has", "program": "VASP 6.6.1, with our DFT code for the band edges and the permittivity, and pydefect 0.10.1 for the correction", "known_error": "This sort of defect wasn't checked systematically, but donors' levels deeper than 0.1 eV were 0.4 eV from measured ones on average, and anion vacancies' 0.6 eV; any level at which the 4f shell of Tm gains or loses an electron is missing, and so is any charge that needs one; formation energies were 0.5 eV off for Schottky and Frenkel pairs, nearly all in halides, and a like calculation of neutral oxygen vacancies was 0.8 eV off."}, "notes": ["Charges from +1 to −1 were calculated, in a supercell of 72 atoms whose images lie 10.1 Å apart. There, at one mean-value k-point, away from Γ, VASP relaxed nine defect structures with PBEsol, and then, with r²SCAN, the best at each charge that the defect held. A relaxation stops, often at its first step in the second functional, once it is predicted to gain under 4 meV more in the first or 8 meV in the second, and that gain is counted. One that runs out of steps may have up to 50 meV left. The size correction (after Kumagai and Oba) uses a static permittivity of 7.1 to 9.8 by axis.", "The remaining notes are on the crystal's structure and ground state.", "The gap in r²SCAN is typically 20 to 30% too narrow, by our tests."], "caution": "Some of these results are doubtful; see the notes after them.", "structure": {"cell": {"a": 5.257, "c": 5.032}, "sites": [["Ca", "1a", 0, 0, 0], ["Sb", "2d", "1/3", "2/3", 0.5], ["O", "6k", 0.3682, 0, 0.2832]], "relaxed_in": "r²SCAN", "starting_structure": "a measured one from the Crystallography Open Database"}, "values": {"host_band_gap_eV": 4.78, "stable_charges": [1, 0], "further_charges_may_be_stable": true, "transition_levels": [{"charges": "+1/0", "above_valence_band_eV": null, "below_conduction_band_eV": null}], "formation_energy_with_fermi_level_at_valence_band_top_eV": {"+1": -2.98, "0": null}, "formation_energy_with_fermi_level_in_mid_gap_eV": -0.59, "growth_for_these_energies": {"favours_the_defect": "most", "chemical_potentials_from_elements_at_0_K_eV": {"Tm": -9.36, "Ca": -7.44}, "in_equilibrium_with": ["solid SbO₂ from the Materials Project", "solid TmSbO₄ from the Materials Project"]}, "unpaired_electrons_outside_4f_shells": {"+1": 0, "0": 1}}, "ground_state": {"method": "r²SCAN", "program": "our DFT code", "energy_above_hull_meV_per_atom": 0, "magnetic_order": "none"}, "notes_on_the_results": {"notes": ["Aligned by the mean electrostatic potential, HSE06's valence-band top lies 0.86 eV below r²SCAN's, and its conduction-band bottom 0.32 eV above r²SCAN's, whose gap is 3.59 eV with the supercell's settings. These values leave out spin–orbit coupling, which hardly changes the ground state's gap. Unless it is said below, a deep level stays put while those edges move, so its depth changes by that edge's shift.", "It isn't known whether the defect can turn negative.", "At a charge of +1, it has 6 O at 2.32 Å, where Ca had 6 O at 2.40 Å. At a charge of 0 the defect has the localised electron. 31% of its orbital is on one Sb, with 55% in all on six O nearby. The Sb's 6 bonds to O, of 1.98 to 2.03 Å, lengthen by between 0.06 and 0.19 Å.", "The following capture's numbers are only for information, and aren't settled, since the energy of one of its two charges isn't. At a charge of 0 the defect can capture a hole from the valence-band top, which frees 4.51 eV. The atoms then move, by 1.6 amu^½ Å in mass-weighted distance, and give 1.29 eV to phonons, so the emission peaks at 3.22 eV. Of that relaxation, 0.31 eV is the correction for the cell's size, mostly for the ions' polarisation beyond it. The motion and its forces are only those within the cell. By the forces that set off that motion, the phonons' mean energy is 68 meV, and so the Huang–Rhys factor is 19. That makes the band 0.70 eV wide at half its height in the cold, and 0.75 eV at 300 K. The two states' parabolas cross 2.0 eV up, which is the classical barrier to capture without light. Any error in HSE06's gap passes into these energies.", "The 4f electrons of Tm are held in the core, so any band edge, level or trapping that they would bring is left out. At a charge of −1 the extra electrons spread widely from each of the search's usual starting structures that settled in PBEsol, whose conduction band lies too low. So three distorted starting structures were relaxed again at a k-point where that band lies 0.74 eV higher. None gave a settled structure with those electrons localised in the gap. A DX centre isn't ruled out.", "At a charge of 0 the electron is loosely trapped. In our tests such ones came out up to 1.1 eV deeper than in HSE06, so that charge's energy and levels aren't settled.", "These numbers aren't settled, and are only for information. With the Fermi level at the valence-band top, the formation energy came out at 1.53 eV at a charge of 0. A localised carrier's energy is from an orbital of the distorted cell without it, and moves with its band edge from r²SCAN to HSE06. Counted from the valence-band top, the runs put the level (+1/0) at 4.50 eV.", "O₂ is taken as no richer than at 1000 K and 1 bar, and all else is at 0 K. With the Fermi level less than 2.98 eV above the valence-band top its energy is below zero, so it would form until it had pushed the Fermi level back.", "Only the nearest neighbours are listed, so longer bonds may be left out. HSE06 often makes so wide a gap too narrow, by a few tenths of an eV or, in the widest, by over 2 eV, so levels may lie further from one edge or both than is given, and one just inside the true gap may be missed. The edges' error also passes into the formation energies of charged states, and of those with a shallow or localised carrier."]}, "run_times": {"this_property": ["Our DFT code, r²SCAN single point (9 atoms, 96 k-points): 4 s on 4 vCPUs (AMD EPYC).", "Our DFT code, HSE06 single point with band energies (9 atoms, 4×4×4 k-mesh, bands at 2 k-points): 21 s on 16 vCPUs (AMD EPYC).", "Our DFT code, r²SCAN single point with band energies (9 atoms, 150 k-points, bands at 4 k-points): 7 s on 4 vCPUs (AMD EPYC).", "Our DFT code, r²SCAN DFPT Γ-point phonons, permittivity and Born charges with their ground state (9 atoms, 96 k-points, further k-points of its own for the field's response): 13 s on 16 vCPUs (AMD EPYC).", "pydefect, finite-size charge corrections, 11 runs: 2 to 3 s each on 4 vCPUs (AMD EPYC), summing to 27 s.", "Its runs, timed or not, include those on the perfect crystal, and any on an element, but not those behind its hull of competing phases."]}}